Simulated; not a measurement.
{"formula": "Ca2NiIr3As4", "space_group": "P-4m2", "property": "Mössbauer parameters", "of": {"nucleus": "193Ir"}, "method": {"name": "r²SCAN", "program": "dft", "known_error": "These runs use's own PAW data, which differ from the ground state's."}, "notes": ["Spin–orbit coupling is left out, which can move the gradients at and beside Ir. In our tests it moved some heavy elements' by next to nothing, and Bi's in Bi₂Se₃ by over half."], "caution": "Some of these results are doubtful; see the notes after them.", "structure": {"cell": {"a": 4.289, "c": 9.71}, "sites": [["Ca", "2g", 0, 0.5, 0.2532], ["Ni", "1a", 0, 0, 0], ["Ir", "1b", 0.5, 0.5, 0], ["Ir", "2g", 0, 0.5, 0.6202], ["As", "1c", 0.5, 0.5, 0.5], ["As", "1d", 0, 0, 0.5], ["As", "2g", 0, 0.5, 0.8714]], "relaxed_in": "r²SCAN", "starting_structure": "a calculated one from the Alexandria database"}, "values": {"sites": {"Ir1": {"isomer_shift_mm_per_s": -0.53, "quadrupole_splitting_mm_per_s": -0.58, "Vzz_1e21_V_per_m2": -3.74, "asymmetry": 0, "Vzz_axis": "along c"}, "Ir2": {"isomer_shift_mm_per_s": 0.39, "quadrupole_splitting_mm_per_s": -1.1, "Vzz_1e21_V_per_m2": -7.12, "asymmetry": 0.05, "Vzz_axis": "along c (towards a neighbouring As)"}}, "mean_isomer_shift_mm_per_s": 0.08}, "ground_state": {"method": "r²SCAN", "program": "dft", "energy_above_hull_meV_per_atom": 93, "magnetic_order": "none"}, "notes_on_the_results": {"notes": ["The parameters are for atoms at rest. Velocities are for the γ ray of 73 keV. The splitting has the sign of eQVzz, for the ground level's tabulated quadrupole moment Q of +751 mb (Stone, IAEA, INDC(NDS)-0833, 2021). A site's number counts its element's sites in the structure's order.", "At Ir1, a coarser mesh of k-points changes the quadrupole splitting by 0.06 mm/s.", "By Löwdin's projections in the DFT code, Ir1's d orbitals hold 8.18 electrons, and dxy + dx²−y² − (dxz + dyz)/2 − dz² is −0.22, with z along the axis of Vzz; Ir2's d orbitals hold 8.12 electrons, and dxy + dx²−y² − (dxz + dyz)/2 − dz² is −0.16, with z along the axis of Vzz. These counts move charge from anions to cations, so they compare only between sites with like neighbours, and to about 0.03 electron. A positive imbalance makes Vzz more positive, but uneven p orbitals, which aren't counted, often outweigh it.", "The isomer shift is against Ir metal, from the density at the nucleus by a straight line that is fitted to the measured shifts of 7 sites. So few sites make the known error itself unsure, and five of them are complex ions, which we calculated in salts of our own choice."]}, "run_times": {"this_property": ["r²SCAN single point with electric field gradients (10 atoms, 2,250 k-points): 3.4 min on 4 vCPUs (Intel Xeon).", "r²SCAN single point with electric field gradients on a coarser k-mesh as a check (10 atoms, 1,024 k-points): 79 s on 4 vCPUs (Intel Xeon).", "r²SCAN single point (10 atoms, 486 k-points): 54 s on 4 vCPUs (Intel Xeon).", "Together these used 22 vCPU-minutes."]}}